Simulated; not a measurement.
{"formula": "Si(CN2)2", "space_group": "Pn-3m", "property": "point defect", "of": {"defect": "interstitial Li"}, "method": {"name": "r²SCAN supercell at one k-point, searched from several starting structures in PBEsol, corrected for its size, and set against HSE06's band edges", "program": "VASP 6.6.1, with our DFT code for the band edges and the permittivity, and pydefect 0.10.1 for the correction", "known_error": "This sort of defect wasn't checked systematically, but donors' levels deeper than 0.1 eV were 0.4 eV from measured ones on average, and anion vacancies' 0.6 eV; formation energies were 0.5 eV off for Schottky and Frenkel pairs, nearly all in halides, and a like calculation of neutral oxygen vacancies was 0.8 eV off."}, "notes": ["Only its likeliest places were calculated, so a lower one may have been missed. Only the nearest neighbours are listed, so longer bonds may be left out.", "The remaining notes are on the crystal's structure and ground state.", "The gap in r²SCAN is typically 20 to 30% too narrow, by our tests."], "caution": "Some of these results are doubtful; see the notes after them.", "values": {"stable_charges": null, "transition_levels": null, "formation_energy_with_fermi_level_at_valence_band_top_eV": null, "formation_energy_with_fermi_level_in_mid_gap_eV": null}, "structure": {"origin_choice": 2, "cell": {"a": 6.641}, "sites": [["Si", "2a", 0.25, 0.25, 0.25], ["C", "4b", 0, 0, 0], ["N", "8e", 0.1043, 0.1043, 0.1043]], "relaxed_in": "r²SCAN", "starting_structure": "a calculated one from the Materials Project"}, "ground_state": {"method": "r²SCAN", "program": "our DFT code", "energy_above_hull_meV_per_atom": 222, "magnetic_order": "none"}, "notes_on_the_results": {"notes": ["The perfect crystal gains by a distortion that a defect or a carrier set off in another calculation, so it is probably unstable at 0 K, and these numbers are for the undistorted form.", "Charges from +1 to −3 were calculated, in a supercell of 56 atoms whose images lie 11.5 Å apart. There, at one mean-value k-point, away from Γ, VASP relaxed 16 defect structures with PBEsol, and then, with r²SCAN, the best at each charge that the defect held. A relaxation stops, often at its first step in the second functional, once it is predicted to gain under 4 meV more in the first or 8 meV in the second, and that gain is counted. One that runs out of steps may have up to 50 meV left. The size correction (after Kumagai and Oba) uses a static permittivity of 4.5.", "The band edges are HSE06's, by our DFT code, 5.6 eV apart. Aligned by the mean electrostatic potential, HSE06's valence-band top lies 0.55 eV below r²SCAN's, and its conduction-band bottom 0.19 eV above r²SCAN's, whose gap is 4.82 eV with the supercell's settings. Unless it is said below, a deep level stays put while those edges move, so its depth changes by that edge's shift.", "The defect's levels aren't settled, since at a charge of +1 and −3 the whole cell rearranged. Started from the same rearrangement, the perfect supercell gains nothing that matters in PBEsol, so the rearrangement is the defect's own, and reaches too far for this cell.", "The study goes on without counting those runs of the defect, so none of the numbers below is settled. As the Fermi level rises through the gap, the defect's charge goes from +1 to 0, then −1, then −2. (+1/0) lies 3.38 eV above the valence-band top and 2.19 eV below the conduction-band bottom. (0/−1) lies 4.71 eV above the valence-band top and 0.86 eV below the conduction-band bottom. (−1/−2) lies 5.32 eV above the valence-band top and 0.25 eV below the conduction-band bottom.", "At a charge of +1, it has 3 N at 2.14 Å. At a charge of 0, with one unpaired electron and 62% of the atoms' spin on one C, it has 4 N at 2.03 to 2.28 Å and 1 C at 2.26 Å, and 2 N atoms have moved 0.6 to 0.8 Å off their sites. At a charge of −1, it has 3 N at 1.92 to 2.25 Å and 1 C at 2.33 Å, and 2 N atoms have moved 0.5 to 0.7 Å off their sites. At a charge of −2, with one unpaired electron and 54% of the atoms' spin on two C, it has 4 N at 2.09 to 2.13 Å and 2 C at 2.43 Å.", "Formation energy, not settled: 1.28 eV with the Fermi level in mid-gap (−1.51 eV at the valence-band top and 0.77 eV at the conduction-band bottom), with a chemical potential, counted from the element at 0 K, of −1.95 eV for Li, in equilibrium with elemental C, solid Si₃N₄ from the Materials Project and solid LiSi₂N₃ from the Materials Project. By these energies the crystal can't form from N₂ at 1000 K and 1 bar (−1.03 eV for N), so, of the growths that its competing phases allow, the one that needs the least of that gas is taken, whether or not it is the best. Where the energy is below zero, the defect would form until it had moved the Fermi level. These energies put the crystal 216 meV per atom above its competing phases of other formulas, so it is taken as level with them, which narrows the chemical potentials' range or fixes them.", "At a charge of 0 the defect can capture a hole from the valence-band top, which frees 3.38 eV. Its luminescence isn't settled, since its levels aren't, so these numbers are only for information. The atoms then move, by 7.2 amu^½ Å in mass-weighted distance, and give 2.17 eV to phonons, so the emission peaks at 1.21 eV. Of that relaxation, 0.32 eV is the correction for the cell's size, mostly for the ions' polarisation beyond it. The motion and its forces are only those within the cell. By the forces that set off that motion, the phonons' mean energy is 104 meV, and so the Huang–Rhys factor is 21. That makes the band 1.12 eV wide at half its height in the cold, and 1.14 eV at 300 K. The two states' parabolas cross 0.17 eV up, which is the classical barrier to capture without light. Any error in HSE06's gap passes into these energies.", "At a charge of +1 and −3 at least one starting structure didn't settle, or rearranged the whole cell, and is left out. That near the conduction-band bottom, and at so high a charge, (−1/−2) may not lie in the gap at all, given the error of the correction for the cell's size. At a charge of −1 or −2 the defect has more electrons than its kind usually holds. The extra electrons may be trapped on the host's atoms beside it, and no run shows whether they would be lower if trapped far away.", "These further numbers aren't settled. States at a charge of +1 and −3 aren't counted, since the whole cell rearranged. If they are counted, then by r²SCAN's own states, at +1, 0, −1, −2 and −3, (+1/0) lies 1.74 eV below the conduction-band bottom, and the uncounted state at a charge of −3 misses being stable by 0.08 eV. The formation energy in mid-gap is then 0.83 eV, under the conditions of growth that favour the defect most."]}, "run_times": {"this_property": ["Our DFT code, r²SCAN single point (14 atoms, 32 k-points): 8 s on 4 vCPUs (Intel Xeon Platinum 8375C).", "Our DFT code, HSE06 single point with band energies (14 atoms, 3×3×3 k-mesh, bands at 5 k-points): 19 s on 16 vCPUs (AMD EPYC).", "Our DFT code, r²SCAN single point with band energies (14 atoms, 54 k-points, bands at 4 k-points): 4 s on 4 vCPUs (Intel Xeon 6975P-C).", "Our DFT code, r²SCAN DFPT Γ-point phonons, permittivity and Born charges with their ground state (14 atoms, 32 k-points, further k-points of its own for the field's response): 32 s on 4 vCPUs (Intel Xeon 6975P-C).", "pydefect, finite-size charge corrections, 22 runs: 1 to 3 s each on 4 vCPUs (AMD EPYC), summing to 44 s.", "Its runs, timed or not, include those on the perfect crystal, and any on an element, but not those behind its hull of competing phases."]}}